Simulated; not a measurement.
{"formula": "TiNbCrIr", "space_group": "F-43m", "property": "optical response and colour of a metal", "method": {"name": "r²SCAN", "program": "dft", "known_error": "In our tests on 21 metals, its reflectance near 633 nm missed the measured one by 4 percentage points in the median, but by 19 to 28 in copper, TiN and AuAl₂, and in an earlier test by 38 in VN."}, "notes": ["The spectrum is that of independent particles, without local fields or spin–orbit coupling. The free electrons' damping isn't calculated, but taken as 0.1 eV. The transitions between bands are smeared by 0.1 eV, and their lifetimes, which would smooth peaks and dips, are left out.", "A reflectance is a flat surface's at normal incidence, and the colour is that of its mirror reflection in daylight. They and ε are means over polarisations. The film is free-standing and has that mean ε, and the sunlight is AM1.5G. The sphere is far smaller than the wavelength, and a value for a range is a mean over photon energy.", "The lowest plasmon is taken as the first energy at which ε₁ rises through zero with an ε₂ under 2, or under 5 if that zero is sharp. The strongest peak of energy loss can lie far higher. Over 8 eV ε₁ often grazes zero, so the plasmon can be many eV wide, and another zero could have counted. Its energy hasn't been tested against measurement.", "The remaining notes are on the crystal's structure and ground state.", "r²SCAN puts the magnetic metals Cr, Fe and Co too low in energy beside many of their compounds, so one that has been made can seem unstable, most of all where that element is among its competing phases."], "values": {"unscreened_plasma_energy_of_free_electrons_eV": 3.38, "lowest_plasmon_eV": 9.47, "interband_onset_eV": null, "reflectance_percent": {"450 nm": 63, "550 nm": 63, "633 nm": 66, "650 nm": 67}, "permittivity_at_633_nm": {"ε1": -2.8, "ε2": 43}, "interband_ε2": {"0.5 eV": 32, "0.75 eV": 44, "1 eV": 36, "1.25 eV": 43, "1.5 eV": 53, "2 eV": 41, "3 eV": 22, "5 eV": 16}, "plasmonic_quality_−ε1/ε2_at_633_nm": 0.06, "colour_CIELAB": {"L*": 84, "a*": 2, "b*": 1, "C*": 2}, "sunlight_absorbed_by_an_opaque_piece_percent": 37, "daylight_through_a_10_nm_film_percent": 11, "absorption_of_a_small_sphere_in_water_um2_per_um3": {"400 to 700 nm": 8.6, "700 to 1350 nm": 2.1}, "mean_interband_ε2_from_800_to_2500_nm": 43}, "structure": {"cell": {"a": 6.192}, "sites": [["Ti", "4a", 0, 0, 0], ["Nb", "4b", 0.5, 0.5, 0.5], ["Cr", "4c", 0.25, 0.25, 0.25], ["Ir", "4d", 0.75, 0.75, 0.75]], "relaxed_in": "r²SCAN", "starting_structure": "a calculated one from the Alexandria database"}, "ground_state": {"method": "r²SCAN", "program": "dft", "energy_above_hull_meV_per_atom": 104, "magnetic_order": "none"}, "notes_on_the_results": {"notes": ["The mean ε₁ first rises through zero at 0.40 eV, but with an ε₂ of 38 that is too damped to count as a plasmon. The lowest zero that is sharp, or has little loss, is the plasmon at 9.47 eV.", "Up to 8 eV, the mean ε₂ of the transitions between bands has local peaks of 45 at 0.8 eV and 59 at 1.7 eV. It is already over 1 at 0.3 eV, the lowest energy that is looked at, so no onset is given. A clear window, in which it stays under 1 just above the plasmon, is looked for only where the plasmon lies under 5 eV.", "The absorption of a small sphere of it in water has no strong, clear peak between 0.5 and 5 eV, but rises to 32 μm² per μm³ by 5 eV. The sphere's plasmon needs ε₁ near −3.5 and a small ε₂."]}, "run_times": {"this_property": ["r²SCAN single point with independent-particle optics (4 atoms, 1,024 k-points, 68 bands, k·p interpolation between the k-points): 27 s on 4 vCPUs (AMD EPYC)."]}}